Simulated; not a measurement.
{"material": "amorphous Co₆₈Nb₁₆Si₁₆", "nominal_atomic_percent": {"Co": 68.0, "Nb": 16.0, "Si": 16.0}, "how_its_cells_were_made": "The learned potential PET-OMat-S 1.0 cooled 4 melts of about 100 atoms (starting temperature 1900 to 2100 K) at 21 to 23 K/ps, with its pressure corrected to DFT's, to 45% of their starting temperature, and then to 300 K in a few ps. VASP, in r²SCAN at one k-point, with collinear spin from a ferromagnetic start, then relaxed each glass's atoms and volume at 0 K. So fast a quench leaves more disorder than a real glass has, and the composition may really crystallise or unmix.", "cell": "Number 4 of 4. One cell's values scatter about the glass's.", "atoms_in_the_cell": {"Co": 68, "Nb": 16, "Si": 16}, "structure": {"method": "A learned potential's quench, relaxed in r²SCAN by VASP.", "cubic_cell_side_angstrom": 10.648, "positions_angstrom": {"Co": [[8.53, 10.51, 2.83], [7.55, 9.32, 0.92], [3.7, 10.06, 9.69], [5.07, 1.43, 2.4], [10.36, 9.59, 6.56], [3.35, 7.49, 6.8], [9.7, 1.1, 4.93], [1.69, 0.65, 9.41], [4.98, 2.13, 6.99], [5.08, 8.63, 0.47], [0.2, 0.5, 2.73], [5.74, 6.51, 6.68], [6.27, 9.51, 9.15], [2.03, 5.87, 10.43], [9.14, 8.4, 10.08], [5.5, 0.4, 5.17], [0.48, 7.32, 1.17], [10.25, 5.43, 6.27], [3.1, 2.24, 8.37], [10.19, 9.23, 4.31], [0.82, 9.7, 0.4], [0.77, 7.56, 6.03], [9.71, 7.21, 7.89], [4.11, 10.08, 7.37], [8.23, 5.68, 9.5], [2.16, 9.41, 5.7], [7.36, 7.36, 8.12], [6.36, 7.17, 1.95], [2.7, 8.23, 0.51], [9.03, 2.18, 2.94], [4.85, 3.55, 9.77], [8.31, 9.32, 7.79], [7.87, 5.04, 7.11], [2.8, 4.15, 1.25], [6.72, 4.91, 0.63], [3.58, 10.45, 3.76], [9.59, 3.02, 6.62], [7.85, 0.53, 9.55], [1.74, 9.16, 8.09], [2.56, 4.63, 3.57], [0.51, 2.84, 1.95], [4.1, 7.98, 2.64], [6.91, 7.34, 10.39], [3.67, 1.81, 0.26], [10.38, 5.85, 10.05], [6.86, 2.29, 0.58], [5.78, 0.22, 0.49], [7.03, 3.54, 2.79], [8.78, 6.54, 1.23], [1.15, 3.77, 7.45], [8.92, 0.87, 7.26], [8.15, 8.18, 3.27], [1.25, 6.21, 8.02], [5.09, 7.63, 8.72], [6.03, 7.37, 4.41], [4.13, 5.45, 5.39], [9.96, 2.11, 8.98], [5.99, 8.84, 6.65], [2.68, 7.1, 4.44], [9.51, 4.44, 2.72], [6.52, 5.07, 4.85], [10.24, 10.22, 8.89], [1.34, 0.63, 4.7], [5.25, 1.23, 9.16], [2.77, 3.21, 5.82], [8.73, 4.48, 4.81], [3.52, 10.31, 1.42], [6.6, 0.45, 7.38]], "Nb": [[5.92, 9.62, 2.9], [1.31, 3.32, 9.99], [0.45, 3.39, 4.56], [9.02, 3.74, 0.42], [2.72, 2.04, 3.08], [7.37, 2.92, 8.7], [8.37, 7.19, 5.65], [3.49, 4.9, 8.02], [4.44, 6.11, 0.43], [7.37, 2.51, 5.74], [4.9, 3.08, 4.39], [1.69, 9.06, 2.93], [10.61, 6.56, 3.69], [7.84, 10.05, 5.28], [0.96, 1.26, 7.09], [9.62, 0.91, 0.55]], "Si": [[7.83, 5.9, 3.18], [0.68, 7.87, 9.62], [3.36, 1.02, 5.74], [1.85, 5.42, 5.79], [4.33, 8.76, 5.04], [9.81, 4.43, 8.41], [2.97, 7.4, 9.04], [4.97, 3.53, 1.51], [6.96, 1.32, 3.51], [4.85, 5.65, 3.15], [2.36, 6.52, 2.16], [9.79, 8.91, 1.85], [5.69, 4.21, 6.78], [6.03, 5.43, 8.95], [0.55, 5.03, 1.42], [1.63, 1.1, 0.98]]}}, "density": {"method": "The volume that VASP's r²SCAN gave after the learned potential's quench.", "known_error": "Against 31 measured amorphous metals it was 3% high on average, and its root-mean-square error in a change was 9%.", "g_per_cm3": 8.18}}